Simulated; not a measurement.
{"formula": "Zr2TaAg", "space_group": "Pmmm", "property": "relaxed structure and formation energy", "method": {"name": "r²SCAN", "program": "dft", "known_error": "On alloys and other crystals with few anions or none in our tests, it missed measured formation enthalpies by 0.05 eV per atom and volumes by 1.5% on average. Its competing phases and elements may have used any of our builds. Put on one zero, their energies agreed within 0.13 meV per atom in nine of ten, but about one magnetic run in fifty ended in another state."}, "notes": ["The values with spin–orbit coupling rest on a further run, with no atom moved. All the others leave it out.", "The hull is built from a list of measured and predicted phases of these elements, in the same method. Most of those were relaxed by a learned potential and then loosely by DFT, which in a few left the potential's cell as it was.", "In our tests the cohesive energies of 22 transition metals missed by 0.4 eV per atom on average, and a compound carries its elements' errors in proportion.", "The states at the Fermi level are averaged over about 0.1 eV.", "The formation energy is relative to ω-Zr (lower in r²SCAN than its usual form), bcc Ta and fcc Ag.", "Our list of phases has no other structure of this formula, so none was compared."], "structure": {"cell": {"a": 3.172, "b": 3.51, "c": 7.325}, "sites": [["Zr", "2q", 0, 0, 0.2408], ["Ta", "1f", 0.5, 0.5, 0], ["Ag", "1h", 0.5, 0.5, 0.5]], "relaxed_in": "r²SCAN", "before_relaxation": {"source": "a calculated one from the Alexandria database", "space_group": "Pmmm", "cell": {"a": 3.169, "b": 3.58, "c": 7.275}, "sites": [["Zr", "2q", 0, 0, 0.2394], ["Ta", "1f", 0.5, 0.5, 0], ["Ag", "1h", 0.5, 0.5, 0.5]]}}, "values": {"formation_energy_eV_per_atom": 0.019, "energy_above_hull_meV_per_atom": 94, "cohesive_energy_eV_per_atom": 5.53, "band_gap_eV": 0.0, "states_at_fermi_level_per_eV_per_atom": 0.8, "unenhanced_sommerfeld_coefficient_mJ_per_K2_per_mol_of_atoms": 1.89, "density_g_per_cm3": 9.59, "volume_Å3_per_atom": 20.39, "magnetic_order": "none", "formation_energy_with_spin_orbit_eV_per_atom": 0.017, "band_gap_with_spin_orbit_eV": 0.0, "states_at_fermi_level_with_spin_orbit_per_eV_per_atom": 0.81, "dimensions_of_bonding": 3, "is_polar": false, "nearest_neighbours_Å": {"Zr–Ta": 2.95, "Zr–Ag": 3.03}, "neighbours": {"Zr": "4 Ta at 2.95 Å, 4 Ag at 3.03 Å and 6 Zr at 3.17 to 3.80 Å", "Ta": "8 Zr at 2.95 Å and 4 Ta (2 at 3.17 and 2 at 3.51 Å)", "Ag": "8 Zr at 3.03 Å and 4 Ag (2 at 3.17 and 2 at 3.51 Å)"}, "shortest_distances_of_other_pairs_Å": {"Ta–Ag": 3.66}, "lowest_mixture_of_other_formulas": [{"formula": "Zr2Ag", "space_group": "I4/mmm", "share_of_atoms": 0.75, "formation_energy_eV_per_atom": -0.097, "structure_is_from": "the Materials Project"}, {"formula": "Ta", "space_group": "P-42_1m", "share_of_atoms": 0.25, "formation_energy_eV_per_atom": -0.01, "lies_below_the_elements_reference": true, "structure_is_from": "the Materials Project"}], "energy_above_that_mixture_meV_per_atom": 94}, "notes_on_the_results": {"notes": ["DFT reaches this structure both by itself and after a learned potential has taken the relaxation's first steps. No distortion of lower symmetry was looked for, except any that an order of spins or orbitals brings, so the crystal may be unstable against one.", "No lower state came from starting with parallel or opposed spins."]}, "run_times": {"relaxation_and_ground_state": ["The learned potential PET-MAD, first guess at the structure, which DFT may not use (4 atoms): 12 s on 4 vCPUs (Intel Xeon).", "r²SCAN single point, 14 runs: from 4 s (4 atoms, 400 k-points, light settings) to 37 s (8 atoms, 216 k-points, spin-polarised, light settings) on 4 vCPUs (Intel Xeon), summing to 4.0 min.", "r²SCAN relaxation, 2 runs (4 atoms): 8 s (168 k-points, 4 steps) and 20 s (448 k-points, 8 steps) on 4 vCPUs (Intel Xeon).", "r²SCAN relaxation (4 atoms, 2,688 k-points, 5 steps): 17 s on 16 vCPUs (AMD EPYC).", "r²SCAN single point with band energies (4 atoms, 540 k-points, bands at 450 k-points): 30 s on 4 vCPUs (Intel Xeon).", "r²SCAN single point with density of states (4 atoms, 1,728 k-points): 31 s on 4 vCPUs (Intel Xeon).", "r²SCAN+SOC single point with density of states (4 atoms, 1,728 k-points): 18 s on 16 vCPUs (AMD EPYC).", "Together these used 32 vCPU-minutes."]}}